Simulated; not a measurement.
{"material": "amorphous Si₄₀N₃₅H₂₅ at 2.355 g/cm³", "nominal_atomic_percent": {"H": 25.0, "N": 35.0, "Si": 40.0}, "how_its_cells_were_made": "Learned potentials (NEPs) cooled 6 melts of about 120 atoms (starting temperature 3500 to 4000 K) at 7.7 to 33 K/ps, at the stated density. Of several coolings of each, the amorphous one of lowest energy was annealed by the learned potential PET-MAD. The amorphous ones were 1 from NEP89 and 5 from the NEP fitted to PBEsol. VASP, in r²SCAN+rVV10 without spin, then relaxed each glass's atoms at 0 K. Springs hindered gas molecules from forming while it was hot. The density is an input. So fast a quench leaves far more dangling bonds than a real film has, and the composition may really crystallise or unmix.", "cell": "Number 5 of 6. One cell's values scatter about the glass's.", "atoms_in_the_cell": {"H": 30, "N": 42, "Si": 48}, "structure": {"method": "A learned potential's quench, last relaxed in r²SCAN+rVV10 by our DFT code.", "cubic_cell_side_angstrom": 11.151, "positions_angstrom": {"H": [[10.24, 4.16, 5.87], [1.01, 6.04, 9.23], [4.25, 8.73, 4.13], [0.12, 3.44, 9.2], [3.98, 0.02, 5.25], [3.18, 6.37, 3.91], [5.93, 6.15, 10.52], [10.07, 6.27, 8.71], [9.21, 3.76, 11.08], [9.51, 9.25, 7.01], [7.16, 10.06, 6.93], [0.57, 1.46, 7.83], [0.35, 10.42, 7.68], [7.96, 2.71, 8.91], [4.75, 8.69, 8.82], [9.67, 0.73, 9.11], [1.85, 1.29, 5.37], [9.8, 2.99, 7.5], [9.22, 6.82, 0.0], [4.67, 2.14, 5.44], [6.62, 8.23, 8.08], [10.81, 8.26, 9.34], [2.49, 0.08, 7.29], [10.22, 1.57, 6.26], [6.23, 4.28, 8.79], [9.93, 5.93, 2.11], [0.53, 4.71, 11.11], [8.1, 5.69, 9.99], [4.61, 3.86, 7.39], [5.58, 2.47, 3.34]], "N": [[0.63, 10.54, 10.13], [7.37, 6.02, 1.7], [7.74, 1.64, 0.55], [4.88, 6.09, 1.82], [10.56, 1.47, 0.37], [10.84, 10.51, 5.12], [3.88, 3.77, 9.85], [2.7, 8.04, 2.1], [6.55, 6.65, 4.41], [6.64, 0.47, 4.85], [9.2, 10.29, 0.06], [7.97, 9.07, 4.61], [3.59, 10.71, 10.13], [8.94, 8.38, 2.05], [2.34, 3.95, 4.24], [2.09, 1.91, 9.88], [0.47, 2.21, 2.86], [3.25, 1.59, 3.19], [0.22, 8.33, 0.72], [4.54, 8.32, 0.16], [9.05, 1.58, 3.93], [2.0, 0.61, 1.02], [4.29, 10.35, 2.11], [10.89, 10.57, 2.31], [2.72, 6.11, 0.01], [5.64, 1.69, 9.35], [2.49, 3.54, 1.3], [2.04, 3.67, 7.44], [0.63, 8.16, 6.32], [6.26, 8.51, 2.34], [1.18, 5.85, 2.24], [9.46, 6.5, 4.91], [4.51, 1.62, 0.59], [3.48, 6.01, 8.34], [0.34, 8.13, 3.59], [0.92, 5.72, 5.1], [7.7, 10.83, 2.4], [2.1, 10.31, 3.74], [6.39, 2.24, 2.76], [2.24, 8.29, 9.69], [6.12, 3.81, 0.22], [6.2, 10.57, 0.11]], "Si": [[8.49, 3.59, 7.83], [9.34, 4.67, 4.8], [9.65, 0.63, 5.28], [3.13, 2.76, 11.02], [3.71, 7.11, 1.04], [5.57, 3.4, 9.75], [3.81, 9.0, 9.89], [7.97, 7.42, 5.19], [6.19, 6.82, 2.73], [5.88, 5.87, 5.88], [2.79, 0.55, 4.51], [3.59, 10.21, 7.11], [7.72, 9.21, 2.92], [9.95, 2.87, 3.11], [2.12, 2.86, 2.94], [7.45, 1.04, 3.45], [1.04, 7.6, 2.09], [5.87, 0.51, 7.99], [2.06, 4.6, 5.92], [6.24, 2.36, 1.09], [1.96, 5.56, 3.74], [8.9, 6.74, 1.43], [6.03, 1.73, 5.93], [7.76, 11.08, 0.69], [10.26, 0.21, 10.36], [3.34, 9.28, 3.11], [1.15, 2.61, 8.55], [2.04, 0.3, 10.46], [5.4, 9.42, 1.16], [3.49, 4.29, 8.25], [2.36, 6.57, 9.53], [0.69, 8.79, 10.24], [7.22, 3.83, 5.87], [5.08, 0.44, 10.4], [7.25, 7.09, 7.37], [10.08, 9.4, 1.3], [7.73, 10.47, 5.63], [10.91, 9.6, 6.62], [2.47, 8.42, 6.23], [6.1, 5.47, 0.66], [11.13, 7.14, 5.04], [3.54, 0.66, 1.79], [8.68, 5.76, 8.63], [0.41, 0.91, 1.69], [1.68, 5.01, 0.84], [0.44, 9.88, 3.74], [3.57, 6.36, 6.58], [9.26, 2.56, 0.81]]}}, "density": {"method": "It's an input.", "g_per_cm3": 2.35}, "pressure": {"method": "The static pressure at that density, in r²SCAN+rVV10 by our DFT code.", "known_error": "It was within 1.5 GPa of VASP's in 19 films. It depends on the quench, and isn't a prediction of a deposited film's stress.", "gpa": -0.1}, "thermal_conductivity": {"method": "Calculated by the harmonic theory of Allen and Feldman, in r²SCAN+rVV10 without spin, by our plane-wave PAW DFT code. That relaxed the cell's atoms again at its volume, to 0.003 eV/Å, and found its force constants by perturbation theory, at 500 eV and the k-point (¼, ¼, ¼). They were interpolated to 4×4×4 wavevectors, with the long-ranged forces of the Born charges. A mode's diffusivity sums its couplings to the others by the heat flux, and we gave that sum's delta function a Gaussian's standard deviation of 1.7 meV, which is four spacings of the lower half of the modes. The modes have Bose–Einstein statistics, and the structure is frozen at every temperature. Anharmonicity, the long free paths of sound waves, any electrons' heat and a film's interfaces are left out.", "known_error": "It failed its check, and can read far too low. For 17 films of silicon nitride, silicon and carbon at room temperature, it gave a median 0.7 of the measured value, and 0.4 to 1.0 for eight in ten. It told them apart no better than one constant does. Hydrogenated silicon came out at a third of the measured value, and a bulk diamond-like carbon at under a tenth. Three carbon films read 0.8 to 1.5 at room temperature, and 0.4 to 0.9 at 100 K.", "at_300_k_w_per_m_k": 0.762, "along_x_y_and_z_at_300_k_w_per_m_k": [0.766, 0.909, 0.612], "by_temperature_w_per_m_k": {"100 K": 0.331, "150 K": 0.487, "200 K": 0.604, "250 K": 0.694, "300 K": 0.762, "400 K": 0.857, "500 K": 0.916, "600 K": 0.954}}, "dielectric_response": {"method": "Perturbation theory in r²SCAN+rVV10 by our DFT code, on a shifted 2×2×2 mesh, with the ions' part from the harmonic modes at Γ. One soft mode can dominate that part in a cell.", "known_error": "These weren't checked against measurements, and defect levels in a quenched cell's gap can inflate them. In 16 cells the electronic constant was a median 7% above that of a method in VASP, and the static one 11%.", "electronic_dielectric_constant": 4.75, "static_dielectric_constant": 8.74, "mean_born_charges_e": {"H": -0.43, "N": -2.56, "Si": 2.5}}, "run_times": ["r²SCAN+rVV10 relaxation, perturbation theory with a field and Allen–Feldman sums in our DFT code (120 atoms): 966 s on 16 vCPUs (AMD EPYC)."]}